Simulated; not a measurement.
{"formula": "C10H9ClN4S", "space_group": "P-1", "property": "band gap", "method": {"name": "HSE06, without phonons or spin–orbit coupling, but for the values that name the coupling", "program": "dft", "known_error": ""}, "notes": ["HSE06's band edges were sought on its k-mesh, at points where the ground state's bands lie at or near their edges, and where its own levels pointed to a narrower gap. So a place that symmetry doesn't fix is usually taken from those bands, and is only rough.", "Coordinates of k are in the reciprocal axes of the conventional cell."], "values": {"band_gap_eV": 3.02, "gap_type": "indirect", "valence_top_at": "zone-boundary point k = (0.5, 0, −0.5)", "conduction_bottom_at": "zone-boundary point k = (−0.5, 0.5, 0.5)", "least_direct_gap_eV": 3.09, "least_direct_gap_at": "near k = (−0.4, 0.18, 0.29)", "band_gap_with_spin_orbit_eV": 3.02}, "structure": {"cell": {"a": 7.018, "b": 7.114, "c": 11.685, "alpha": 91.21, "beta": 94.81, "gamma": 110.29}, "sites": [["C", "2i", 0.0472, 0.2158, 0.3985], ["C", "2i", 0.0795, 0.172, 0.8143], ["C", "2i", 0.1083, 0.6944, 0.6334], ["C", "2i", 0.1859, 0.237, 0.928], ["C", "2i", 0.2, 0.4249, 0.9738], ["C", "2i", 0.2253, 0.0104, 0.3829], ["C", "2i", 0.2723, 0.1187, 0.9936], ["C", "2i", 0.2954, 0.4945, 0.083], ["C", "2i", 0.3722, 0.1882, 0.1015], ["C", "2i", 0.3819, 0.3755, 0.1453], ["H", "2i", 0.0273, 0.278, 0.7672], ["H", "2i", 0.082, 0.6268, 0.7163], ["H", "2i", 0.1045, 0.5805, 0.569], ["H", "2i", 0.1351, 0.5178, 0.9229], ["H", "2i", 0.2606, 0.8098, 0.6434], ["H", "2i", 0.2603, 0.9722, 0.9586], ["H", "2i", 0.3056, 0.6396, 0.1193], ["H", "2i", 0.4066, 0.1409, 0.5365], ["H", "2i", 0.439, 0.0978, 0.1531], ["N", "2i", 0.0456, 0.993, 0.7735], ["N", "2i", 0.0671, 0.0631, 0.3313], ["N", "2i", 0.1781, 0.2589, 0.4896], ["N", "2i", 0.2852, 0.1327, 0.4781], ["S", "2i", 0.3253, 0.841, 0.339], ["Cl", "2i", 0.4907, 0.5362, 0.7201]], "relaxed_in": "r²SCAN+rVV10", "starting_structure": "a measured one from the Crystallography Open Database"}, "ground_state": {"method": "r²SCAN+rVV10", "program": "dft", "energy_above_hull_meV_per_atom": 306, "band_gap_eV": 2.25, "magnetic_order": "none"}, "notes_on_the_results": {"notes": ["Spin–orbit coupling doesn't change the gap in r²SCAN on this structure, and so is taken not to change HSE06's."]}, "run_times": {"this_property": ["HSE06 single point with band energies (50 atoms, 18 k-points, bands at 8 k-points): 25 s on 32 vCPUs (AMD EPYC).", "r²SCAN single point, 2 runs (50 atoms): 6 s (18 k-points) and 19 s (80 k-points) on 16 vCPUs (AMD EPYC).", "r²SCAN single point with band energies, 3 runs (50 atoms, 18 k-points): from 14 s (bands at 30 k-points) to 20 s (bands at 88 k-points) on 16 vCPUs (AMD EPYC), summing to 52 s.", "r²SCAN+SOC single point with band energies (50 atoms, 18 k-points, with a search for the band edges over many further k-points): 24 s on 16 vCPUs (AMD EPYC).", "Together these used 40 vCPU-minutes.", "Of these, the runs added for a study of the band edges with spin–orbit coupling (methods run: r²SCAN, r²SCAN+SOC) used 27 vCPU-minutes.", "A calculation may also rest on runs that weren't added for it."]}}